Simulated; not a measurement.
{"property": "capture of carriers at a defect's level", "host": "wurtzite ZnO", "formula": "ZnO", "space_group": "P6_3mc", "defect": "P on a site of O", "symbol": "P_O", "level": "(+1/0)", "series": ["Capture at the levels of P_O in wurtzite ZnO", "Capture at the (+1/0) level of P_O in wurtzite ZnO, alone and with a neighbouring defect", "Capture at the (+1/0) level of defects on a site of O in wurtzite ZnO", "Capture at the (+1/0) level of P on an anion's site, in several hosts"], "method": "Every value is calculated by DFT, and not measured, in our plane-wave PAW DFT code. Each is under its method's name: the screened hybrid HSE06; DD-r²SCAN, which is r²SCAN with a share of 1/ε∞ = 0.229 of unscreened exact exchange; the middle-range hybrid HISS; or plain r²SCAN, whose gap is too narrow. The cell has 140 sites, on r²SCAN's lattice, with one mean-value k-point and smooth cutoffs centred on 510 eV (HSE06 and HISS) and 540 eV (DD-r²SCAN and r²SCAN). Each charge's start came from a search of many sites, shapes and spins in r²SCAN and HSE06. HSE06 relaxed those starts. To find two states that a downhill path joins, one charge's structure is then given the other charge and relaxed. Each method relaxed both states at those spins, and followed each along the line through the minima, with closed shells kept unpolarised. Lower electronic states were searched for at both minima's structures, and not at the other points. The points take a looser SCF tolerance than the default, which moved a test's energy by under 0.2 meV. Where the carrier leaves its orbital on the defect, the difference of the two curves is extended as a straight line. Levels have Kumagai and Oba's correction (Phys. Rev. B 89, 195205), and count from that method's own band edges. The ions beyond the cell are added, as a second vibration that a point charge displaces, to the relaxation energies, Huang–Rhys factors, light, barriers and cross-sections. Cross-sections follow Alkauskas, Yan and Van de Walle (Phys. Rev. B 90, 075202), on each method's anharmonic curves. All take HSE06's electron–phonon coupling with the bands within 26 meV of the edge, uncorrected for the cell's charge, and a point charge's Sommerfeld factor at HSE06's harmonic mean mass. That analysis is by our own code. There is no spin–orbit coupling, dispersion term, vibrational entropy or narrowing of the gap by vibrations.", "lab_check": {"result": "This kind missed most of the marks that were set before it was compared with measurements. Only its levels passed. The figures are HSE06's, mostly for Si, Ge and GaN, and no gate oxide or silicon nitride was checked.", "levels": "Passed in HSE06 and DD-r²SCAN, and missed in the other two. 55 of 57 were found, and missed by 0.13 eV on average (10% of the gap), and by up to 0.67. DD-r²SCAN's missed by 0.13, HISS's by 0.18 and r²SCAN's by 0.28. Differences within a host missed by 0.14 eV, which is 90% of their mean size, though those over 0.2 eV had the right sign in 93% of pairs. The only three in oxides (Ga₂O₃ and ZnO) were all about 0.4 eV too shallow (34 to 71% of their depth). HSE06's gaps of GaN and AlN are 8% too narrow, and the other hybrids' 5 to 16% too wide. Oxides' gaps may be further off.", "relaxation_energies": "Missed. 20 were too large by 0.17 eV on average (53% of the measured mean), as an offset and not a factor, and the other hybrids' were larger still. In GaN about 0.07 eV of that comes from how the measured ones are defined. Changes within a host were good to 28%, and those over 0.1 eV had the right sign in 96% of pairs. Ten phonon energies were 37% too low, largely as they leave out the ions beyond the cell.", "light": "Missed. All 16 energies were too low, by 0.45 eV on average (17%; DD-r²SCAN's missed by 12% and HISS's by 11%) and by up to 1.3 in ZnO, though changes over 0.2 eV within a host all had the right sign. Ten widths in GaN were within 11% on average, but their order was unreliable.", "cross_sections": "Missed badly. 30 of 44 got a value. The 16 that release under three times their relaxation energy were off by a median factor of 10, and by up to 10⁵. The other 14 were off by a median factor of about 6,000, and by up to 10¹⁰ or more, nearly all too low, as were all 7 at attractive centres.", "barriers": "Missed. The cross-sections' own had a value for only 11, which missed by 0.02 eV on average, or as much as their size. Of the 16 classical barriers on the curves, 8 were under 0.1 eV, and the rest were 0.12 to 2.3 eV. So a high barrier or a small cross-section here doesn't show that the real capture is slow."}, "known_error": "A random sample, of 69 levels of 25 defects, was repeated in HSE06 in a cell about twice as large, at one k-point. In gaps over 2 eV the levels moved by 0.3% of the gap on average, the relaxation energies by 1.5% of their mean and the barriers by 5% of theirs. In narrower gaps those were 1.3%, 7% and 27%, the last mostly in a few cases. Cross-sections typically moved under twofold, but at worst by over 10⁵ (in Ge). By the later, fuller set of those repeats, about one in nine distances between the minima, and one in seven Huang–Rhys factors, moved by 10% or more. Searching 26 crossings in all coordinates changed their barriers by about 20% of their mean, and lowered 5 by over 0.1 eV. In a small cell, VASP's HSE06 repeated 172 sums of the two relaxation energies to 0.3% of their mean in the wider gaps, and to 0.5% in the narrower. In one more it ended in another electronic state, and was 55% higher. A barrier that rests on an extended curve is rough. Searching 47 defects again, with three times the random moves, found a state that was over 0.1 eV lower at 5 of their 154 stable charges (3%), all in oxides.", "definitions": "Q is the mass-weighted distance along the straight line from the higher charge's minimum (x = 0) to the lower's (x = 1). A charge's relaxation energy is its energy at the other's structure above its own minimum. Its phonon energy is from the cell's curvature along Q about that minimum, and its Huang–Rhys factor counts the phonons in its relaxation. A barrier on the curves is the least classical energy at which the two states meet, with the carrier at its band's edge. Tunnelling or a crossing off the line can make a real activation energy far lower, and a repulsive centre's field adds to it. Marcus's is (released − λ)²/4λ, for the mean relaxation energy λ, where the two are within twofold. A capture is inverted if it releases more than the final charge's relaxation energy. Light's energies are vertical ones, between the level and that band's edge. They're given where they lie in the gap and both charges keep the carrier on the defect, and don't show that it glows. A width is at half height, for a Gaussian. It takes one vibration along the line for all those in the cell, and so is narrower than they would give wherever soft and stiff ones both take part. A cross-section is for direct capture by many phonons alone, into one final structure, and is the coefficient over √(3kT/m), with the density-of-states mass. It leaves out capture through excited or hydrogen-like states, other vibrations, Auger capture and light, so a real one can be far larger. The carrier is taken to be in its band, though many oxides trap holes by themselves. A host's atom between the sites, with an empty site beside it, has sometimes just swung aside by about 1 Å, with its bonds whole. A small v is a vacancy.", "notes_with_values_in_HSE06_unless_they_name_another_method": ["Some of these results are doubtful; see the notes after them."], "band_gap_eV": {"HSE06": 2.54, "DD-r²SCAN": 3.35, "HISS": 3.46, "r²SCAN": 1.26}, "level_above_valence_band_eV": {"HSE06": 1.26, "DD-r²SCAN": 1.53, "HISS": 1.68, "r²SCAN": 0.13}, "distance_between_the_minima_u½Å": {"HSE06": 8.64, "DD-r²SCAN": 8.69, "HISS": 9.02, "r²SCAN": 8.63}, "longest_move_of_an_atom_Å": {"HSE06": 0.95, "DD-r²SCAN": 0.97, "HISS": 1.02, "r²SCAN": 0.94}, "part_of_each_relaxation_energy_from_ions_beyond_the_cell_eV": 0.21, "states": [{"charge": 1, "net_spin_μB": 0, "structure_in_HSE06": "One P lies 0.52 Å from a 4-fold site of O, with 1 O at 1.79 Å and 4 Zn at 2.24 to 2.42 Å. Of the host's other atoms, these have drawn apart: Zn–O from 1.98 to 3.27 Å.", "relaxation_energy_eV": {"HSE06": 1.19, "DD-r²SCAN": 1.23, "HISS": 1.4, "r²SCAN": 0.47}, "phonon_energy_meV": {"HSE06": 42, "DD-r²SCAN": 42, "HISS": 45, "r²SCAN": 37}, "Huang_Rhys_factor": {"HSE06": 26.0, "DD-r²SCAN": 27.0, "HISS": 29.0, "r²SCAN": 10.0}}, {"charge": 0, "net_spin_μB": 1, "structure_in_HSE06": "One P lies on a 4-fold site of O, with 4 Zn at 2.26 to 2.29 Å.", "relaxation_is_a_rough_one_from_an_extended_curve_in": "HSE06, DD-r²SCAN, HISS and r²SCAN", "relaxation_energy_eV": {"HSE06": 2.79, "DD-r²SCAN": 3.03, "HISS": 3.22, "r²SCAN": 2.61}, "phonon_energy_meV": {"HSE06": 33, "DD-r²SCAN": 34, "HISS": 33, "r²SCAN": 31}, "Huang_Rhys_factor": {"HSE06": 82.0, "DD-r²SCAN": 86.0, "HISS": 95.0, "r²SCAN": 79.0}}], "electron_capture": {"reaction": "P_O(+1) + e⁻ → P_O(0)", "centre": "attractive", "energy_released_eV": {"HSE06": 1.29, "DD-r²SCAN": 1.82, "HISS": 1.78, "r²SCAN": 1.13}, "barrier_rests_on_an_extended_curve_in": "DD-r²SCAN", "absorbed_light_that_frees_the_carrier_eV": {"HSE06": 2.48, "DD-r²SCAN": 3.05, "HISS": 3.18}, "doubts_on_the_cross_section": "The coupling along the line is very weak, as it is where symmetry forbids it, so other vibrations, or a band just past the edge, may carry the capture. An attractive centre often captures much faster through its hydrogen-like states.", "direct_multiphonon_cross_section_at_300_K_cm²": {"HSE06": 4.5e-23, "DD-r²SCAN": 1.6e-20, "HISS": 7.3e-22, "r²SCAN": 2.9e-22}, "its_range_among_the_hybrids_in_decades": 2.6, "in_HSE06": {"coupling_eV_per_u½Å": 0.0013, "coupling_taken_at": "P_O(0)", "Sommerfeld_factor_at_300_K": 8.9, "coefficient_at_300_K_cm³_per_s": 1e-15, "cross_section_cm²": {"150 K": "under 1e-24", "450 K": 5.7e-21}, "its_activation_energy_near_300_K_eV": 0.38}}, "hole_capture": {"reaction": "P_O(0) + h⁺ → P_O(+1)", "centre": "neutral", "energy_released_eV": {"HSE06": 1.26, "DD-r²SCAN": 1.53, "HISS": 1.68, "r²SCAN": 0.13}, "barrier_rests_on_an_extended_curve_in": "HISS", "barrier_on_the_curves_eV": {"HSE06": 0.0, "HISS": 0.08}, "emitted_light_eV": {"HSE06": 0.06, "DD-r²SCAN": 0.3, "HISS": 0.28}, "no_cross_section": "No usable electron–phonon coupling was obtained."}, "agreement_between_methods": {"the_level_lies": {"in the gap's lower half": "HSE06, DD-r²SCAN, HISS and r²SCAN"}, "the_lower_barrier_on_the_curves_is": {"the hole's": "HSE06, DD-r²SCAN, HISS and r²SCAN"}, "the_electron's_capture_is": {"not inverted": "HSE06, DD-r²SCAN, HISS and r²SCAN"}, "the_hole's_capture_is": {"inverted": "HSE06, DD-r²SCAN and HISS", "not inverted": "r²SCAN"}, "range_of_λ_among_the_hybrids_as_percent_of_its_mean": 15}, "atoms_in_HSE06": {"orbital_that_takes_the_carrier": "By Löwdin's projections at x = 0.5 and one k-point, which can make like atoms differ, it has 55% on P1 (mostly p) and 17% on O1 (mostly p), and 2% on the half of the atoms that is furthest from the defect.", "bonds_and_near_distances_that_change_most_Å_from_+1_to_0": ["O1–P1 1.792 → 3.214", "Zn7–O1 3.272 → 1.981", "O1–Zn6 2.121 → 1.975", "Zn5–O1 2.117 → 1.973", "Zn4–P1 2.420 → 2.286", "O2–Zn8 2.108 → 1.989"], "columns": "atom | place at x = 0, in Å from the defect's middle | move to x = 1, in Å | moments at x = 0 and 1, in μB | Bader charges likewise", "nearest_atoms": ["P1 | 0.00 0.00 0.00 | -0.32 -0.18 0.33 | 0.00 0.49 | -0.14 -0.77", "O1 | 0.90 0.53 -1.46 | 0.37 0.22 -0.85 | 0.00 0.06 | -1.37 -1.29", "Zn1 | 1.58 0.92 1.29 | -0.09 -0.04 -0.13 | 0.00 0.05 | 1.14 1.14", "Zn2 | -1.96 0.90 0.89 | -0.19 0.06 0.15 | 0.00 0.07 | 1.15 1.15", "Zn3 | -0.21 -2.15 0.88 | -0.05 -0.18 0.16 | 0.00 0.05 | 1.15 1.14", "Zn4 | -0.69 -0.39 -2.29 | 0.28 0.17 0.33 | 0.00 0.06 | 1.24 1.16", "Zn5 | 2.88 -0.22 -1.47 | 0.00 0.06 -0.14 | 0.00 0.00 | 1.31 1.31", "Zn6 | 1.24 2.62 -1.44 | 0.05 -0.03 -0.16 | 0.00 0.00 | 1.31 1.31", "O2 | -0.40 -0.21 -4.76 | 0.06 0.03 -0.10 | 0.00 0.00 | -1.31 -1.31", "Zn7 | 1.26 0.74 -4.70 | 0.04 0.02 0.42 | 0.00 0.00 | 1.27 1.30", "Zn8 | -0.39 -0.22 -6.87 | 0.06 0.04 0.01 | 0.00 0.00 | 1.30 1.30"]}, "curves_in_HSE06": {"columns": "x | Q in u½Å | the cell's energy in eV above its own minimum, of P_O(+1) | of P_O(0). Brackets mark a point that the curve leaves out, as one charge's electrons are changing their state there or before it, and a dash one that wasn't obtained.", "points": ["-0.30 | -2.58 | 2.686 | (4.423)", "-0.24 | -2.10 | 1.463 | (3.203)", "-0.18 | -1.52 | 0.622 | (2.365)", "-0.14 | -1.21 | 0.353 | (2.098)", "0.00 | 0.00 | 0.000 | (1.752)", "0.12 | 1.08 | 0.133 | (1.871)", "0.25 | 2.16 | 0.384 | 1.712", "0.38 | 3.24 | 0.624 | 1.336", "0.50 | 4.32 | 0.798 | 0.975", "0.62 | 5.40 | 0.891 | 0.640", "0.75 | 6.48 | 0.922 | 0.339", "0.88 | 7.56 | 0.933 | 0.103", "1.00 | 8.64 | 0.986 | 0.000", "1.15 | 9.97 | 1.344 | 0.261", "1.22 | 10.58 | 1.752 | 0.643", "1.31 | 11.30 | (2.600) | 1.468", "1.38 | 11.92 | – | 2.681"]}, "host_crystal": {"primitive_cell_Å": ["3.2354 0.0000 0.0000", "-1.6177 2.8020 0.0000", "0.0000 0.0000 5.2115"], "supercell_matrix": [[2, 4, -1], [1, -3, -1], [-4, -3, -1]], "nearest_image_Å": 12.4, "means_over_directions_in_r²SCAN": {"optical_permittivity": 4.36, "static_permittivity": 9.08, "mean_longitudinal_optical_phonon_meV": 70}, "masses_of_one_band_and_valley_in_HSE06": {"electron": {"density_of_states": 0.25, "harmonic_mean": 0.25}, "hole": {"density_of_states": 1.7, "harmonic_mean": 0.7}}}, "notes_on_the_results": {"notes_with_values_in_HSE06_unless_they_name_another_method": ["P_O(+1) is never the lowest charge (a negative U), by at least 0.26 eV: +3 and 0 are equal at 1.52 eV from the valence band's edge.", "In r²SCAN the search's lowest P_O(+1) had a net spin of 2 μB, but that method's values here are at HSE06's spin.", "At the other charge's structure P_O(+1) has a lower electronic state than the one whose values are given: by 0.40 eV in HSE06 (net spin 2 μB), 0.53 eV in DD-r²SCAN (net spin 2 μB), 0.56 eV in HISS (net spin 2 μB) and 0.23 eV in r²SCAN (net spin 2 μB).", "When the lowest P_O(+1) was given an electron, a carrier stayed spread over the cell as it relaxed.", "In HSE06, DD-r²SCAN and HISS an atom moves by over 0.6 Å, so one straight vibration describes the change only roughly.", "In r²SCAN a curve has a hump between the minima, so the straight line is a poor path, and its barriers, phonon energies and cross-sections may be far off."]}, "run_times": ["HSE06 relaxation and search for lower electronic states in our DFT code, 4 runs (140 atoms): 18 to 34 s each on one H100.", "HSE06 in our DFT code: both charges' relaxations, the points of both curves, and the searches for lower electronic states (140 atoms): 310 s on one H100.", "HSE06 relaxation of the perfect supercell, and band edges in the primitive cell, in our DFT code (140 atoms): 13 s on one H200.", "HSE06 electron–phonon couplings with the band edges in our DFT code (140 atoms): 85 s on one H100.", "DD-r²SCAN in our DFT code: both charges' relaxations, the points of both curves, and the searches for lower electronic states (140 atoms): 429 s on one H100.", "DD-r²SCAN relaxation of the perfect supercell, and band edges in the primitive cell, in our DFT code (140 atoms): 17 s on one H200.", "HISS in our DFT code: both charges' relaxations, the points of both curves, and the searches for lower electronic states (140 atoms): 367 s on one H100.", "HISS relaxation of the perfect supercell, and band edges in the primitive cell, in our DFT code (140 atoms): 26 s on one H200.", "r²SCAN in our DFT code: both charges' relaxations, the points of both curves, and the searches for lower electronic states (140 atoms): 1,170 s on 32 vCPUs (AMD EPYC 9755).", "r²SCAN relaxation of the perfect supercell, and band edges in the primitive cell, in our DFT code (140 atoms): 12 s on 32 vCPUs (AMD EPYC)."]}